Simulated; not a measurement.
{"formula": "Hf5Mn4Cu", "space_group": "P4/mmm", "property": "altermagnetism and spin splitting", "method": {"name": "r²SCAN", "program": "dft", "known_error": "Its classing of a given order agreed with a second analysis for all 137 antiferromagnets in our tests, so it is as sure as the calculated order and structure."}, "notes": ["The values leave out spin–orbit coupling.", "The remaining notes are on the crystal's structure and ground state.", "r²SCAN can give a metal moments that are too large, or that the real one lacks, and can choose the wrong order.", "r²SCAN's large moments on Mn made several metals' volumes over 5% too large in our tests."], "caution": "The crystal's structure or ground state is in some doubt; see the notes after the results.", "structure": {"cell": {"a": 3.174, "c": 16.679}, "sites": [["Hf", "1a", 0, 0, 0], ["Hf", "2g", 0, 0, 0.2165], ["Hf", "2g", 0, 0, 0.3987], ["Mn", "2h", 0.5, 0.5, 0.1095], ["Mn", "2h", 0.5, 0.5, 0.3092], ["Cu", "1d", 0.5, 0.5, 0.5]], "relaxed_in": "r²SCAN", "starting_structure": "a calculated one from the Alexandria database"}, "values": {"is_altermagnet": false, "largest_spin_moment_within_a_sphere_μB": 3.46}, "ground_state": {"method": "r²SCAN", "program": "dft", "energy_above_hull_meV_per_atom": 121, "magnetic_order": "antiferromagnetic", "kind_of_order_is_decided_in_this_method": false}, "notes_on_the_results": {"notes": ["In the calculated order, spins are parallel out to 12.70 Å, and opposed in all of the Mn1–Mn1 pairs at 13.02 Å and in none at 13.09 Å. That leaves out the Mn atoms with smaller moments. An element's sites are numbered as they come in the structure. The real crystal's pattern can be another.", "It isn't an altermagnet, since a translation takes one spin's atoms to the other's, which makes the two spins' bands the same at every k-point. None of the orders that were searched is one.", "The remaining notes are on the crystal's structure and ground state.", "The magnetic order is undecided, since the lowest states are too close to rank with confidence."]}}